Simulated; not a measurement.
{"formula": "Cu3TaTeSe2S", "space_group": "Cm", "property": "large polarons", "method": {"name": "r²SCAN, by Fröhlich's model and Feynman's solution of it, from the band masses, the Born charges and the vibrations at Γ", "program": "dft", "known_error": "In our tests on six simple semiconductors and halides, the electrons' coupling lay within 20% of the value that follows from measurements in five (listed by Devreese, arXiv:cond-mat/0004497) and was half of it in CuCl (whose measured phonon we took from memory), and holes, edges of d or f bands and compounds of Pb, Bi or Po weren't tested."}, "notes": ["Spin–orbit coupling is left out. Where an edge is made of the levels of Ta or Te or Se, other than s levels, it can change that carrier's mass severalfold, and the other values change with the mass.", "Masses are in electron masses, at the polar phonons' energy from each band edge, and α is the Fröhlich coupling. The model leaves out short-range forces, which can trap a carrier whatever its α.", "Here k is in the reciprocal vectors of the cell that is given.", "The remaining notes are on the crystal's structure and ground state.", "r²SCAN puts Cu's and Ag's filled d levels too high, so such a compound's gap is typically 0.6 to 1.1 eV too narrow, and can close."], "caution": "Some of these results are doubtful; see the notes after them.", "structure": {"cell": {"a": 8.033, "b": 8.074, "c": 5.712, "beta": 92.48}, "sites": [["Cu", "2a", 0, 0, 0], ["Cu", "4b", 0.2443, 0.2432, 0.4933], ["Ta", "2a", 0.992, 0, 0.4983], ["Te", "2a", 0.7204, 0, 0.2189], ["Se", "4b", 0.4995, 0.2533, 0.7441], ["S", "2a", 0.2235, 0, 0.2729]], "relaxed_in": "r²SCAN", "starting_structure": "a calculated one from the Materials Project"}, "values": {"electron_frohlich_coupling": null, "electron_polaron_binding_meV": null, "electron_polaron_mass_m_e": null, "hole_frohlich_coupling": 0.092, "hole_polaron_binding_meV": 3.0, "hole_polaron_mass_m_e": 0.59, "mean_longitudinal_polar_phonon_meV": 32}, "ground_state": {"method": "r²SCAN", "program": "dft", "energy_above_hull_meV_per_atom": 0, "magnetic_order": "none"}, "notes_on_the_results": {"notes": ["ε∞ is 6.88 and ε₀ is 7.16, and 1/ε∞ − 1/ε₀, as a mean over directions, is 0.00564. The longitudinal polar modes that screen most lie between 18 and 51 meV.", "Electrons, at the zone-boundary point k = (0.5, 0.5, 0): the conductivity mass is 1.1, and α uses ⟨√m⟩² = 1.2. Summed over the polar modes, α is 0.13, and with a mean phonon of 32 meV the length √(ħ/2mω) is 10.0 Å. The polaron is bound by 4.2 meV, and its mass is 1.1. With the band's anisotropy, the coupling is taken to add to the polaron's mass as α = 0.14 would in a round band. By direction and band, the masses run from about 0.65 to 3.1 or more, so one mass stands for them only roughly. None of these numbers for the electrons counts as a value, since in r²SCAN another valley at the zone-boundary point k = (0, 0, 0.5), or a flat stretch of the band, lies within 0.05 eV of their edge, and the model leaves that out.", "Holes, at the zone-boundary point k = (1, 0, −0.5): the conductivity mass is 0.58, and α uses ⟨√m⟩² = 0.59, over 2 bands. Summed over the polar modes, α is 0.09, and with a mean phonon of 32 meV the length √(ħ/2mω) is 14.0 Å. The polaron is bound by 3.0 meV, and its mass is 0.59."]}, "run_times": {"this_property": ["r²SCAN DFPT Γ-point phonons, permittivity and Born charges with their ground state (8 atoms, 96 k-points, further k-points of its own for the field's response): 45 s on 16 vCPUs (AMD EPYC).", "r²SCAN single point with band energies (8 atoms, 48 k-points, bands at 189 k-points): 14 s on 16 vCPUs (AMD EPYC).", "r²SCAN single point with band energies, 4 runs (8 atoms, 48 k-points): from 11 s (bands at 6 k-points) to 32 s (bands at 105 k-points) on 4 vCPUs (AMD EPYC), summing to 67 s.", "Together these used 20 vCPU-minutes."]}}